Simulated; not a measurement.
{"formula": "BeZnSi2P4", "space_group": "I-4", "property": "surface energy and band edges", "of": {"face": "(0 0 1)", "terminations": ["ZnSi, with 2 P at 1.35 Å beneath it as cut", "2 P, with BeSi at 1.24 Å beneath it as cut"]}, "method": {"name": "r²SCAN on a slab", "program": "dft"}, "notes": ["The cut breaks 7.3 Si–P (2.25 Å) and 7.3 Zn–P (2.34 Å) bonds per nm², for the two new faces together.", "The slab's two sides differ, so its energy and stress are their means, and any pair of numbers is in the order of the terminations.", "The slab is bare and stoichiometric. A learned potential (PET-OMat) chose its cut.", "The remaining notes are on the crystal's structure and ground state.", "The gap in r²SCAN is typically 20 to 30% too narrow, by our tests."], "caution": "Some of these results are doubtful; see the notes after them.", "structure": {"cell": {"a": 5.242, "c": 10.356}, "sites": [["Be", "2a", 0, 0, 0], ["Zn", "2c", 0, 0.5, 0.25], ["Si", "2b", 0, 0, 0.5], ["Si", "2d", 0, 0.5, 0.75], ["P", "8g", 0.2372, 0.2519, 0.8803]], "relaxed_in": "r²SCAN", "starting_structure": "a calculated one from the Open Quantum Materials Database", "slab": {"atoms": 32, "thickness_A": 20.7, "surface_cell": {"a": 5.24, "b": 5.24, "gamma": 90.0}}}, "values": {"mean_surface_energy_J_per_m2": null, "ionisation_energy_eV": null, "electron_affinity_eV": null}, "ground_state": {"method": "r²SCAN", "program": "dft", "energy_above_hull_meV_per_atom": 10, "magnetic_order": "none"}, "notes_on_the_results": {"notes": ["As cut, the slab has an electric field inside, from a polar cut or from charge that passes between its sides, and it wasn't relaxed. Another termination of this face needn't have one. Such a field tilts a slab's levels, and makes its energy depend on its thickness. So its figures are unreliable, and none is given as a value."], "on_the_method": {"known_error": "None applies, since it gives no value."}}, "run_times": {"this_property": ["The learned potential PET-OMat, first guess at the structure, which DFT may not use (8 atoms): 10 s on 4 vCPUs (AMD EPYC).", "The learned potential PET-OMat, screening and relaxations of candidate slabs, 3 runs (at most 128 atoms): from 57 s (1 face) to 3.6 min (14 faces) on 16 vCPUs (AMD EPYC), summing to 5.5 min.", "r²SCAN single point, 26 runs: from 10 s (16 atoms, 72 k-points) to 4.8 min (80 atoms, 54 k-points, cell with vacuum) on 16 vCPUs, summing to 24 min.", "r²SCAN single point, 6 runs: from 6 s (8 atoms, 112 k-points) to 40 s (32 atoms, 16 k-points, cell with vacuum) on 4 vCPUs (AMD EPYC), summing to 1.7 min.", "r²SCAN relaxation in a fixed cell (24 atoms, 9 k-points, cell with vacuum, 6 steps): 32 s on 4 vCPUs (AMD EPYC).", "r²SCAN relaxation in a fixed cell, 8 runs (cell with vacuum): from 25 s (40 atoms, 9 k-points, 5 steps) to 2.6 min (80 atoms, 24 k-points, 5 steps) on 16 vCPUs (AMD EPYC), summing to 7.6 min.", "r²SCAN single point with band energies, 3 runs (cell with vacuum): from 36 s (40 atoms, 16 k-points, bands at 20 k-points) to 1.7 min (64 atoms, 18 k-points, bands at 22 k-points) on 16 vCPUs (AMD EPYC), summing to 3.6 min.", "r²SCAN single point with band energies, 2 runs (8 atoms, bands at 1 k-point): 9 s (75 k-points) and 9 s (4×4×4 k-mesh) on 4 vCPUs (AMD EPYC).", "HSE06 single point with band energies (8 atoms, 75 k-points, bands at 4 k-points): 15 s on 16 vCPUs (AMD EPYC).", "HSE06 single point, 4 runs (cell with vacuum): from 81 s (24 atoms, 4 k-points) to 31 min (48 atoms, 12 k-points) on 16 vCPUs (AMD EPYC), summing to 68 min.", "Together these used 29 vCPU-hours.", "These runs were for 6 cuts of its faces together."]}}